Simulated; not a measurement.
{"formula": "BaMgO2", "space_group": "P4/nmm", "property": "point defect", "of": {"defect": "interstitial H"}, "method": {"name": "HSE06 supercell at one k-point, with the atoms held where r²SCAN left them after a search in PBEsol, and corrected for its size", "program": "VASP 6.6.1, with our DFT code for the band gap and the permittivities, and pydefect 0.10.1 for the correction", "known_error": "Hydrogen's levels were 0.09 eV from measured ones on average in eight semiconductors, though in wide gaps it came out deep where a shallow state is also seen."}, "notes": ["Charges from +1 to −1 were calculated, in a supercell of 64 atoms whose images lie 11.1 Å apart. There, at one mean-value k-point, away from Γ, VASP relaxed twelve defect structures with PBEsol, and then, with r²SCAN, the best at each charge that the defect held. A relaxation stops, often at its first step in the second functional, once it is predicted to gain under 4 meV more in the first or 8 meV in the second, and that gain is counted. One that runs out of steps may have up to 50 meV left. The size correction (after Kumagai and Oba) uses a static permittivity of 19.3 to 19.4 by axis.", "Only its likeliest places were calculated, so a lower one may have been missed. Only the nearest neighbours are listed, so longer bonds may be left out.", "The remaining notes are on the crystal's structure and ground state.", "The gap in r²SCAN is typically 20 to 30% too narrow, by our tests."], "caution": "Some of these results are doubtful; see the notes after them.", "values": {"host_band_gap_eV": 4.19, "stable_charges": [1, -1], "transition_levels": [{"charges": "+1/-1", "above_valence_band_eV": 3.13, "below_conduction_band_eV": 1.05}]}, "structure": {"origin_choice": 2, "cell": {"a": 3.935, "c": 7.799}, "sites": [["Ba", "2c", 0.25, 0.25, 0.3227], ["Mg", "2c", 0.25, 0.25, 0.921], ["O", "2a", 0.75, 0.25, 0], ["O", "2c", 0.25, 0.25, 0.6609]], "relaxed_in": "r²SCAN", "starting_structure": "a calculated one from the Alexandria database"}, "ground_state": {"method": "r²SCAN", "program": "our DFT code", "energy_above_hull_meV_per_atom": 35, "magnetic_order": "none"}, "notes_on_the_results": {"notes": ["VASP then ran HSE06 on four of the defect's structures and on the perfect cell, with the atoms held. Those are the states that were stable in r²SCAN or might become so, and the hybrid hasn't tested any other charge. The valence-band top is the perfect cell's highest level, moved by r²SCAN's step from its k-point to the true top, and the gap of 4.2 eV is HSE06's by our DFT code.", "As the Fermi level rises through the gap, the defect's charge goes from +1 to −1. (+1/−1) lies 3.13 eV above the valence-band top and 1.05 eV below the conduction-band bottom. It takes more than one electron at once (negative U), and there the charge 0 lies 0.94 eV higher.", "Counting from the valence-band top, the study from r²SCAN's energies, in the same gap, has (+1/−1) at 3.10 eV.", "At a charge of +1, it has 1 O at 0.97 Å. At a charge of −1, it has 4 Ba at 2.34 Å and 4 O at 2.57 Å.", "HSE06 often makes so wide a gap too narrow, by a few tenths of an eV or, in the widest, by over 2 eV, so levels may lie further from one edge or both than is given, and one just inside the true gap may be missed."]}, "run_times": {"this_property": ["Our DFT code, r²SCAN single point (8 atoms, 64 k-points): 3 s on 4 vCPUs (AMD EPYC).", "Our DFT code, HSE06 single point with band energies (8 atoms, 75 k-points, bands at 3 k-points): 34 s on 16 vCPUs (Intel Xeon).", "Our DFT code, r²SCAN single point with band energies (8 atoms, 144 k-points, bands at 4 k-points): 4 s on 4 vCPUs (AMD EPYC).", "Our DFT code, r²SCAN DFPT Γ-point phonons, permittivity and Born charges with their ground state (8 atoms, 64 k-points, further k-points of its own for the field's response): 36 s on 4 vCPUs (AMD EPYC).", "pydefect, finite-size charge corrections, 20 runs: 1 to 2 s each on 4 vCPUs, summing to 35 s.", "Its runs, timed or not, include those on the perfect crystal, and the semilocal search for the defect's structures."]}}